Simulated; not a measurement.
{"formula": "NaCa2TiCl8", "space_group": "P2/m", "property": "effective masses", "method": {"name": "r²SCAN+U+rVV10 without spin–orbit coupling or phonons, as the bare bands' conductivity masses, averaged over each edge's carriers at 300 K", "program": "The DFT code and BoltzTraP2 26.3.1"}, "notes": ["A carrier's mass is the harmonic mean over directions.", "The distance to the next band is the least at one k-point, among the states within 0.1 eV of the edge.", "The moments are held in their order, which a real crystal may have lost at 300 K. Another order, even of nearly the same energy, can halve or double a heavy mass.", "Values are capped at 50 mₑ. A heavier mass is only rough, and the interpolation's noise can make it far too light.", "These masses can depend strongly on the U, and with the same U two codes differed by a quarter in one of our tests. Real carriers in such a crystal may hop as small polarons, which are left out.", "The remaining notes are on the crystal's structure and ground state.", "In our tests on five chlorides and bromides, the gap in r²SCAN with a U was up to 1.5 eV too narrow.", "r²SCAN+U+rVV10 can choose the wrong magnetic order, or give one to a crystal that really has none.", "A U can give moments to a compound with one d electron that really has none, as it does the metal SrVO₃, and VO₂, whose ions really pair."], "caution": "Some of these results are doubtful; see the notes after them.", "values": {"electron_mass_mₑ": "over 50", "electron_masses_by_direction_mₑ": {"at 5° from [101]": "over 50", "at 8° from [10−1]": "over 50", "along b": "over 50"}, "electron_density_of_states_mass_mₑ": 16, "effective_density_of_conduction_states_at_300_K_per_cm3": 1.6e+21, "distance_to_the_next_conduction_band_of_its_spin_eV": 0.05, "hole_mass_mₑ": "over 50", "hole_masses_by_direction_mₑ": {"at 5° from [10−1]": 50, "along b": "over 50", "at 8° from [101]": "over 50"}, "hole_density_of_states_mass_mₑ": 16, "effective_density_of_valence_states_at_300_K_per_cm3": 1.5e+21, "distance_to_the_next_valence_band_of_its_spin_eV": 1.39}, "structure": {"cell": {"a": 5.988, "b": 8.06, "c": 6.318, "beta": 90.37}, "sites": [["Na", "1a", 0, 0, 0], ["Ca", "2l", 0.5, 0.2489, 0.5], ["Ti", "1b", 0, 0.5, 0], ["Cl", "2m", 0.2621, 0, 0.3387], ["Cl", "2n", 0.243, 0.5, 0.3233], ["Cl", "4o", 0.2298, 0.2837, 0.8479]], "relaxed_in": "r²SCAN+U+rVV10 (U = 1.4 eV on Ti)", "starting_structure": "a calculated one from the Alexandria database"}, "ground_state": {"method": "r²SCAN+U+rVV10", "program": "dft", "energy_above_hull_meV_per_atom": 31, "magnetic_order": "antiferromagnetic", "kind_of_order_is_decided_in_this_method": false}, "notes_on_the_results": {"notes": ["Electrons: 86 mₑ at 5° from [101], 130 at 8° from [10−1] and 430 along b, with a harmonic mean of 140. Their density-of-states mass, with all bands and valleys, is 16.2 mₑ. At the edge's own wavevector, the next band of its spin lies 0.09 eV higher. Among the states within 0.1 eV of the edge, that vertical distance falls to about 0.05 eV.", "Holes: 49.5 mₑ at 5° from [10−1], 190 along b and 300 at 8° from [101], with a harmonic mean of 100. Their density-of-states mass, with all bands and valleys, is 15.6 mₑ. At the edge's own wavevector, the next band of its spin lies 1.50 eV lower. Among the states within 0.1 eV of the edge, that vertical distance falls to about 1.39 eV.", "The magnetic cell is twice as large as the crystal's primitive cell. That folds the bands, so the next band can be the same one, brought from another wavevector.", "The remaining notes are on the crystal's structure and ground state.", "The magnetic order is undecided, since the lowest states are too close to rank with confidence.", "The gap depends on the order: in r²SCAN+U+rVV10 and on the same k-points, another state, with a net moment of 1.0 μB per formula unit, has a gap that is 0.18 eV narrower."], "on_the_method": {"known_error": "We have no test on magnets or on bands as narrow as its electrons' and holes', whose masses depend strongly on the functional and the U, and whose real carriers often hop as small polarons."}}, "run_times": {"this_property": ["r²SCAN+U+rVV10 single point with band energies, 4 runs (24 atoms, 75 k-points, spin-polarised): from 41 s (bands at 32 k-points) to 4.4 min (bands at 320 k-points) on 16 vCPUs (Intel Xeon), summing to 8.9 min.", "BoltzTraP2, band interpolation and Boltzmann transport (24 atoms, 6 bands, 32 irreducible k-points): 4 s on 4 vCPUs (AMD EPYC).", "Together these used 2.4 vCPU-hours."]}}